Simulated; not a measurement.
{"formula": "Zn2(SeO3)Cl2", "space_group": "P2_1/c", "property": "Bader charges", "method": {"name": "r²SCAN+rVV10, with Bader's analysis of the density", "program": "our DFT code", "known_error": "In our tests on over 100 crystals, our DFT code's and VASP's mean charges of an element differed by 0.01 e in the median, and by about 0.3 e at most, in perchlorates, where our DFT code's match a calculation with all the electrons."}, "notes": ["Sites are numbered by element in the order of the structure's list, and are given only where an element's atoms differ by 0.05 e or more.", "A Bader charge is not an oxidation state: in a salt it's usually smaller, and in an alloy it also counts how the atoms share the space.", "Our own script averages the atoms' charges, and gives any maximum of the density on a bond between two like atoms of a non-metal or metalloid to those atoms.", "The remaining notes are on the crystal's structure and ground state.", "The gap in r²SCAN+rVV10 is typically 20 to 30% too narrow, by our tests."], "structure": {"cell": {"a": 7.581, "b": 10.216, "c": 7.603, "beta": 99.63}, "sites": [["Zn", "4e", 0.0872, 0.2213, 0.127], ["Zn", "4e", 0.2309, 0.5129, 0.8929], ["Se", "4e", 0.19, 0.0323, 0.8148], ["Cl", "4e", 0.2259, 0.7223, 0.9663], ["Cl", "4e", 0.4044, 0.0991, 0.2394], ["O", "4e", 0.0143, 0.0459, 0.2203], ["O", "4e", 0.1249, 0.1831, 0.8786], ["O", "4e", 0.1971, 0.0899, 0.6044]], "relaxed_in": "r²SCAN+rVV10", "starting_structure": "a measured one from the Crystallography Open Database"}, "values": {"mean_charges_e": {"Zn": 1.32, "Se": 2.1, "Cl": -0.63, "O": -1.16}, "charges_of_unlike_sites_e": {"Zn1": 1.38, "Zn2": 1.27}, "mean_basin_volumes_Å3": {"Zn": 10.7, "Se": 16.1, "Cl": 31.3, "O": 13.9}}, "ground_state": {"method": "r²SCAN+rVV10", "program": "our DFT code", "energy_above_hull_meV_per_atom": 1, "magnetic_order": "none"}, "notes_on_the_results": {"notes": ["The basins leave out 2% of the cell, where the density is under 0.001 electrons per bohr³."]}, "run_times": {"this_property": ["Our DFT code, r²SCAN+rVV10 single point with Bader charges (32 atoms, 72 k-points): 31 s on 16 vCPUs (AMD EPYC)."]}}